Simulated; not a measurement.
{"formula": "Hf2MnPt", "space_group": "P4/mmm", "property": "optical response and colour of a metal", "method": {"name": "r²SCAN", "program": "dft", "known_error": "In our tests on 21 metals, its reflectance near 633 nm missed the measured one by 4 percentage points in the median, but by 19 to 28 in copper, TiN and AuAl₂, and in an earlier test by 38 in VN."}, "notes": ["The spectrum is that of independent particles, without local fields or spin–orbit coupling. The free electrons' damping isn't calculated, but taken as 0.1 eV. The transitions between bands are smeared by 0.1 eV, and their lifetimes, which would smooth peaks and dips, are left out.", "A reflectance is a flat surface's at normal incidence, and the colour is that of its mirror reflection in daylight. They and ε are means over polarisations. The film is free-standing and has that mean ε, and the sunlight is AM1.5G. The sphere is far smaller than the wavelength, and a value for a range is a mean over photon energy.", "These are the figures of the magnetic order that is given, and can change much with that order. The plasma energy and colour can be far off if the moments are false.", "The lowest plasmon is taken as the first energy at which ε₁ rises through zero with an ε₂ under 2, or under 5 if that zero is sharp. The strongest peak of energy loss can lie far higher. Over 8 eV ε₁ often grazes zero, so the plasmon can be many eV wide, and another zero could have counted. Its energy hasn't been tested against measurement.", "The remaining notes are on the crystal's structure and ground state.", "r²SCAN can give a metal moments that are too large, or that the real one lacks, and can choose the wrong order."], "values": {"unscreened_plasma_energy_of_free_electrons_eV": 5.46, "least_unscreened_plasma_energy_over_polarisations_eV": 5.02, "polarisation_of_plasmon_and_onset": "along c", "lowest_plasmon_eV": 14.02, "interband_onset_eV": null, "reflectance_percent": {"450 nm": 46, "550 nm": 52, "633 nm": 55, "650 nm": 55}, "permittivity_at_633_nm": {"ε1": -4.0, "ε2": 15}, "interband_ε2": {"0.5 eV": 68, "0.75 eV": 44, "1 eV": 32, "1.25 eV": 24, "1.5 eV": 16, "2 eV": 14, "3 eV": 8.6, "5 eV": 10}, "plasmonic_quality_−ε1/ε2_at_633_nm": 0.27, "colour_CIELAB": {"L*": 77, "a*": 2, "b*": 6, "C*": 7}, "sunlight_absorbed_by_an_opaque_piece_percent": 38, "daylight_through_a_10_nm_film_percent": 33, "width_of_hyperbolic_range_eV": 0.0, "absorption_of_a_small_sphere_in_water_um2_per_um3": {"400 to 700 nm": 22, "700 to 1350 nm": 5.8}, "mean_interband_ε2_from_800_to_2500_nm": 35}, "structure": {"cell": {"a": 4.651, "c": 3.289}, "sites": [["Hf", "2e", 0, 0.5, 0.5], ["Mn", "1a", 0, 0, 0], ["Pt", "1c", 0.5, 0.5, 0]], "relaxed_in": "r²SCAN", "starting_structure": "a calculated one from the Alexandria database"}, "ground_state": {"method": "r²SCAN", "program": "dft", "energy_above_hull_meV_per_atom": 155, "magnetic_order": "ferromagnetic"}, "notes_on_the_results": {"notes": ["The free electrons' plasma energy is 5.46 eV (5.0 across c and 6.3 along c). The plasmon is given for light polarised along c, where the crystal conducts best. That polarisation's ε₁ first rises through zero at 2.89 eV, but with an ε₂ of 7.9 that is too damped to count as a plasmon. The lowest zero that is sharp, or has little loss, is the plasmon at 14.02 eV.", "Up to 8 eV, the mean ε₂ of the transitions between bands has a local peak of 11 at 5.2 eV. For light polarised along c, the ε₂ of the transitions between bands is already over 1 at 0.3 eV, the lowest energy that is looked at, so no onset is given. A clear window, in which it stays under 1 just above the plasmon, is looked for only where the plasmon lies under 5 eV.", "At 633 nm, depending on the polarisation, it reflects 54% across c and 56% along c, a contrast of 2 points.", "The absorption of a small sphere of it in water has no strong, clear peak between 0.5 and 5 eV. The sphere's plasmon needs ε₁ near −3.5 and a small ε₂.", "From 5.44 eV to 5.63 eV, ε₁ is negative for one polarisation and positive for another, and that is the widest of several such stretches. But to count as hyperbolic it has to be larger in size than ε₂ in both, and no such range is 0.05 eV wide. Within that stretch it comes nearest at 5.52 eV, where ε is 0.32 + 9.6i across c and −0.34 + 10i along c."]}, "run_times": {"this_property": ["r²SCAN single point with independent-particle optics (4 atoms, 2,744 k-points, 88 bands, k·p interpolation between the k-points, spin-polarised): 5.5 min on 4 vCPUs (Intel Xeon)."]}}